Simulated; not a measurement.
{"formula": "Sr2CaP4", "space_group": "Fdd2", "property": "lattice thermal conductivity", "of": {"temperature_K": 300}, "method": {"name": "the phonons' Boltzmann equation with three-phonon, four-phonon and isotope scattering, and wave-like tunnelling between branches, on forces from r²SCAN+rVV10", "program": "The DFT code, phono3py 4.13 and FourPhonon 1.3, with our own scripts for the force constants", "known_error": "In our test of r²SCAN near 300 K on 44 crystals that are bonded in three dimensions, it lay typically 13% above single crystals' measured values and 50% above polycrystals', and one in ten was off by a factor of 2."}, "notes": ["Sr and Ca are ordered here on sites with like surroundings, over which a real sample may mix them at random. The conductivity is the ordered model's. Scattering by disorder is left out, so the disordered alloy's may be several times lower, above all where it mixes unlike masses.", "The conductivity is a mean over directions, for the perfect lattice as it is at 0 K, whether or not that survives to this temperature.", "The force constants were fitted to the forces in 100 randomly displaced supercells, with Born charges found by perturbation theory with r²SCAN.", "The strongest bonds set the cubic forces' share, which says little of a loosely held atom.", "The carriers' medians are weighted by the heat that each mode carries, and that of the free path needn't be the product of the other two. These medians follow whichever modes still carry the heat, so more scattering can raise them.", "Branches are counted from the lowest at each wavevector.", "The phonons' mesh has 660 wavevectors, and a listed mode's share of the heat is that of all its equivalent wavevectors together. The modes nearest Γ also stand for the longer waves that the mesh misses, so their shares, and those of the lowest frequencies, depend on the mesh.", "Tunnelling between branches is in the conductivity, and is left out of the shares of the heat and of the medians.", "An element's sites are numbered in the order in which the structure lists them.", "Wavevectors q are in the reciprocal axes of the conventional cell."], "caution": "The crystal's structure or ground state is in some doubt; see the notes after the results.", "values": {"conductivity_W_per_m_K": 2.3, "conductivity_by_axis_W_per_m_K": {"a": 2.5, "b": 1.8, "c": 2.6}, "isotopically_pure_conductivity_W_per_m_K": 2.3, "conductivity_in_100_nm_grains_W_per_m_K": 1.5, "conductivity_by_axis_within_one_100_nm_grain_W_per_m_K": {"a": 1.6, "b": 1.2, "c": 1.7}, "frequency_below_which_heat_is_carried_in_100_nm_grains_cm-1": {"50%": 53, "90%": 119}, "percent_of_heat_by_the_lowest_three_branches_in_100_nm_grains": 73, "lattice_thermal_diffusivity_mm2_per_s": 1.5, "isochoric_heat_capacity_MJ_per_m3_K": 1.54, "heat_carriers": {"median_free_path_nm": 44, "median_speed_km_per_s": 2.9, "median_lifetime_ps": 14, "percent_of_heat_capacity_that_carries_half_the_heat": 0.44}, "frequency_below_which_heat_is_carried_cm-1": {"50%": 43, "90%": 102}, "percent_of_heat_by_frequency_cm-1": {"0 to 20": 10, "20 to 40": 38, "40 to 60": 25, "60 to 80": 11, "80 to 100": 5, "100 to 120": 4, "120 to 140": 3, "over 140": 4}, "percent_of_heat_by_branch": {"1": 24, "2": 30, "3": 29, "4": 4, "5": 1, "6": 1, "7 to 42": 12}, "modes_that_carry_the_most_heat": [{"branch": 3, "at": "q = (1/5, 0, 0)", "equivalent_wavevectors": 2, "frequency_cm-1": 25, "speed_km_per_s": 5.4, "lifetime_ps": 74, "percent_of_heat": 5.3}, {"branch": 3, "at": "q = (1/5, 0, 1/11)", "equivalent_wavevectors": 4, "frequency_cm-1": 37, "speed_km_per_s": 5.0, "lifetime_ps": 26, "percent_of_heat": 3.3}, {"branch": 3, "at": "q = (0, 0, 1/11)", "equivalent_wavevectors": 2, "frequency_cm-1": 29, "speed_km_per_s": 5.3, "lifetime_ps": 36, "percent_of_heat": 3.1}, {"branch": 3, "at": "q = (0, 1/3, 1/11)", "equivalent_wavevectors": 4, "frequency_cm-1": 43, "speed_km_per_s": 5.0, "lifetime_ps": 20, "percent_of_heat": 2.9}, {"branch": 2, "at": "q = (0, 0, 1/11)", "equivalent_wavevectors": 2, "frequency_cm-1": 17, "speed_km_per_s": 3.1, "lifetime_ps": 93, "percent_of_heat": 2.7}, {"branch": 1, "at": "q = (0, 1/3, 0)", "equivalent_wavevectors": 2, "frequency_cm-1": 20, "speed_km_per_s": 3.0, "lifetime_ps": 78, "percent_of_heat": 2.7}, {"branch": 2, "at": "q = (1/5, 0, 1/11)", "equivalent_wavevectors": 4, "frequency_cm-1": 23, "speed_km_per_s": 3.1, "lifetime_ps": 54, "percent_of_heat": 2.6}, {"branch": 2, "at": "q = (1/5, 1/3, 0)", "equivalent_wavevectors": 4, "frequency_cm-1": 24, "speed_km_per_s": 3.0, "lifetime_ps": 40, "percent_of_heat": 2.1}], "heat_capacity_weighted_anharmonic_linewidth_percent_of_frequency": 2.5, "cubic_forces_at_classical_thermal_displacements_percent_of_harmonic": 20, "four_phonon_percent_of_heat_carrying_phonons_scattering": 10, "tunnelling_percent_of_conductivity": 8}, "structure": {"cell": {"a": 14.197, "b": 17.255, "c": 5.632}, "sites": [["Sr", "16b", 0.0023, 0.1688, 0], ["Ca", "8a", 0, 0, 0.4885], ["P", "16b", 0.0799, 0.4991, 0.4914], ["P", "16b", 0.0958, 0.1724, 0.5006]], "relaxed_in": "r²SCAN+rVV10", "starting_structure": "a calculated one, made by putting other elements into a structure from the Materials Project or the Crystallography Open Database and relaxing it with the learned potential PET-OMat"}, "ground_state": {"method": "r²SCAN+rVV10", "program": "dft", "energy_above_hull_meV_per_atom": 14, "magnetic_order": "none"}, "notes_on_the_results": {"notes": ["The conductivity would be 13% higher without four-phonon scattering, and 2% higher in the relaxation-time approximation.", "Our own correction for the longest sound waves, which phono3py's mesh samples poorly, gives 14% of the conductivity.", "The grains' walls are taken to scatter every phonon. The conductivity in grains includes 0.18 W/(m K) of tunnelling, which was calculated again with the walls' scattering added to the modes' widths. The values by axis within one grain include tunnelling.", "Tunnelling isn't calculated again for the mean values without four-phonon scattering and with one isotope of each element, but is held at 0.18 W/(m K).", "By the fitted force constants, the lowest optical mode at Γ is 79 cm⁻¹, moving the atoms mostly along c, with 73% of its kinetic energy on Sr and 24% on P (14% on P2); and the lowest mode of the waves that double the cell, at the zone-boundary point q = (0, 1, 0), is 54 cm⁻¹, with 53% of its kinetic energy on Sr, 35% on P (19% on P1 and 16% on P2) and 12% on Ca. A mode can be low because its atoms are heavy, so these shares needn't show which atom is held most loosely.", "A separate calculation of its harmonic spectrum, by frozen waves, found no imaginary mode at its own wavevectors.", "The remaining notes are on the crystal's structure and ground state.", "At its size, the gap in r²SCAN+rVV10 is typically 20 to 40% too narrow, by our tests, and can be under half the real one."]}, "run_times": {"this_property": ["Drawing of randomly displaced supercells: 2 s on 4 vCPUs (AMD EPYC).", "r²SCAN+rVV10 single point, 104 runs: from 8 s (56 atoms, 6 k-points) to 31 s (42 atoms, 3×3×3 k-mesh) on 16 vCPUs, summing to 23 min.", "r²SCAN DFPT permittivity and Born charges with their ground state (14 atoms, 81 k-points, further k-points of its own for the field's response): 29 s on 16 vCPUs (AMD EPYC).", "phono3py and FourPhonon, phonon Boltzmann transport with three-phonon scattering and randomly sampled four-phonon processes, after a fit of force constants to given forces (14 atoms, 660 three-phonon q-points): 7.6 min on 16 vCPUs (AMD EPYC).", "Together these used 8.4 vCPU-hours."]}}